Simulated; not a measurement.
{"formula": "NaBeB3O6", "space_group": "Pna2_1", "property": "surface energy and band edges", "of": {"face": "(1 1 0)", "termination": "O, with Na at 0.23 Å beneath it as cut"}, "method": {"name": "r²SCAN on a slab, with HSE06 for the band edges that are marked so", "program": "dft", "known_error": "In our tests on ten faces, ionisation energies were on average 0.4 eV off in HSE06 and 0.8 in r²SCAN, and up to 1.1 and 1.7 too low (MgO), and seven faces' affinities 0.3 and 0.4 eV off on average, and up to 0.9 and 1.2; the surface energy is untested."}, "notes": ["The cut parts groups that share a corner in the crystal, and leaves the bridging O on only one of them. Such a face may bond again in a way that wasn't found, and lie much lower.", "The band edges are the crystal's own, and leave out the face's states in the gap.", "The cut breaks 12.3 Na–O (2.40 to 3.14 Å) and 3.1 B–O (1.39 Å) bonds per nm², for the two new faces together.", "The slab is bare and stoichiometric. A learned potential (PET-OMat) chose its cut and starting positions, from which r²SCAN relaxed it, with its middle held. A reconstruction may have been missed.", "The remaining notes are on the crystal's structure and ground state.", "The gap in r²SCAN is typically 20 to 30% too narrow, by our tests."], "caution": "Some of these results are doubtful; see the notes after them.", "structure": {"cell": {"a": 9.2, "b": 11.881, "c": 4.335}, "sites": [["Na", "4a", 0.1744, 0.1121, 0], ["Be", "4a", 0.0911, 0.5436, 0.0622], ["B", "4a", 0.0683, 0.7574, 0.1091], ["B", "4a", 0.083, 0.3356, 0.2274], ["B", "4a", 0.2222, 0.8976, 0.3869], ["O", "4a", 0.029, 0.2392, 0.3617], ["O", "4a", 0.0382, 0.4409, 0.2978], ["O", "4a", 0.1039, 0.8651, 0.2105], ["O", "4a", 0.1134, 0.6612, 0.2321], ["O", "4a", 0.1948, 0.3131, 0.0238], ["O", "4a", 0.2442, 0.506, 0.9164]], "relaxed_in": "r²SCAN", "starting_structure": "a measured one from the Crystallography Open Database", "slab": {"atoms": 132, "thickness_A": 21.8, "surface_cell": {"a": 4.33, "b": 15.03, "gamma": 90.0}}}, "values": {"surface_energy_J_per_m2": 1.11, "ionisation_energy_eV": 7.85, "electron_affinity_eV": 1.78, "ionisation_energy_hse06_eV": 8.69, "electron_affinity_hse06_eV": 1.51, "gap_at_face_eV": 3.85, "filled_surface_states_above_valence_top_eV": 2.22, "tensile_surface_stress_averaged_over_directions_N_per_m": -1.1, "outer_atoms_move_out_from_slab_middle_A": {"O": -0.89}}, "ground_state": {"method": "r²SCAN", "program": "dft", "energy_above_hull_meV_per_atom": 9, "magnetic_order": "none"}, "notes_on_the_results": {"notes": ["Relaxing moves O atoms by up to 1.6 Å, so the values are of a face that has rearranged, and may no longer end as it was cut.", "The face's states suggest that broken B–O bonds are left dangling, and a face that rebonds can have a far lower energy and other band edges.", "The gap is wider than any in our tests, so the band edges may be off by more than in those."]}, "run_times": {"this_property": ["The learned potential PET-OMat, first guess at the structure, which DFT may not use (44 atoms): 22 s on 4 vCPUs (AMD EPYC).", "The learned potential PET-OMat, screening and relaxations of candidate slabs, 6 runs: from 9 s (at most 128 atoms) to 24 min (at most 200 atoms, 10 faces) on 16 vCPUs (AMD EPYC), summing to 61 min.", "r²SCAN single point, 13 runs: from 9 s (44 atoms, 40 k-points) to 6.5 min (264 atoms, 25 k-points, cell with vacuum) on 16 vCPUs (AMD EPYC), summing to 21 min.", "r²SCAN single point, 3 runs (44 atoms): from 25 s (6 k-points, cell with vacuum) to 67 s (36 k-points) on 4 vCPUs, summing to 2.5 min.", "r²SCAN relaxation in a fixed cell, 4 runs (8 k-points, cell with vacuum): from 22 s (44 atoms, 8 steps) to 2.0 min (132 atoms, 12 steps) on 16 vCPUs (AMD EPYC), summing to 3.6 min.", "r²SCAN single point with band energies, 2 runs (bands at 21 k-points, cell with vacuum): 44 s (88 atoms, 15 k-points) and 1.8 min (132 atoms, 10 k-points) on 16 vCPUs (AMD EPYC).", "r²SCAN single point with band energies, 2 runs (44 atoms, bands at 1 k-point): 19 s (12 k-points) and 24 s (20 k-points) on 4 vCPUs (AMD EPYC).", "HSE06 single point with band energies (44 atoms, 12 k-points, bands at 1 k-point): 30 s on 16 vCPUs (AMD EPYC).", "HSE06 single point, 2 runs (cell with vacuum): 43 s (44 atoms, 6 k-points) and 53 s (88 atoms, 3 k-points) on 16 vCPUs (AMD EPYC).", "Together these used 24 vCPU-hours.", "These runs were for 4 cuts of its faces together."]}}